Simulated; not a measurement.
{"formula": "La6BiP2Se3", "space_group": "C2/m", "property": "Bader charges", "method": {"name": "r²SCAN+rVV10, with Bader's analysis of the density", "program": "our DFT code", "known_error": "In our tests on over 100 crystals, our DFT code's and VASP's mean charges of an element differed by 0.01 e in the median, and by about 0.3 e at most, in perchlorates, where our DFT code's match a calculation with all the electrons."}, "notes": ["Sites are numbered by element in the order of the structure's list, and are given only where an element's atoms differ by 0.05 e or more.", "A Bader charge is not an oxidation state: in a salt it's usually smaller, and in an alloy it also counts how the atoms share the space.", "Our own script averages the atoms' charges, and gives any maximum of the density on a bond between two like atoms of a non-metal or metalloid to those atoms.", "Electrons between the atoms, as in an electride, count as an atom's unless the density has a maximum there.", "The values leave out spin–orbit coupling."], "values": {"mean_charges_e": {"La": 1.6, "Bi": -1.55, "P": -1.88, "Se": -1.44}, "charges_of_unlike_sites_e": {"La1": 1.61, "La2": 1.63, "La3": 1.57}, "mean_basin_volumes_Å3": {"La": 23.4, "Bi": 41.6, "P": 33.2, "Se": 34.4}}, "structure": {"cell": {"a": 18.978, "b": 4.345, "c": 8.762, "beta": 103.13}, "sites": [["La", "4i", 0.1711, 0, 0.5747], ["La", "4i", 0.1724, 0, 0.1022], ["La", "4i", 0.4937, 0, 0.7343], ["Bi", "2a", 0, 0, 0], ["P", "4i", 0.3318, 0, 0.6644], ["Se", "2c", 0, 0, 0.5], ["Se", "4i", 0.3364, 0, 0.1667]], "relaxed_in": "r²SCAN+rVV10", "starting_structure": "a calculated one from the Alexandria database"}, "ground_state": {"method": "r²SCAN+rVV10", "program": "our DFT code", "energy_above_hull_meV_per_atom": 37, "magnetic_order": "none"}, "run_times": {"this_property": ["Our DFT code, r²SCAN+rVV10 single point with Bader charges (12 atoms, 288 k-points): 28 s on 16 vCPUs (AMD EPYC)."]}}